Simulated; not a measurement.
{"material": "amorphous SiO₂/largely crystalline HfO₂ with an oxide layer of 50% In and 50% Sn", "family": "dipole layers between amorphous silica and largely crystalline hafnia", "design": {"dopant": "Sn", "codopant": "In", "share": 50}, "added_cations_1e14_per_cm2": {"In": 3.63, "Sn": 3.63}, "method": "Learned potentials made this structure. NEP89 quenched the two films, and PET-MAD relaxed them, and then, with every mass set to 25 u, melted the middle of the stack at 5000 K, held it at 3200 K for 4.5 ps, cooled it to 1400 K in 9 ps and then to 100 K, and relaxed it. r²SCAN at 500 eV (PAW, Γ point, dipole correction) then relaxed it for up to 12 steps, towards 0.12 eV/Å. Atoms tagged 0 stayed where the potentials put them, and those tagged 2 moved as one body. The undoped stacks' and crystalline oxides' values were calculated beforehand in the DFT code, with the same PAW files. A threshold shift is the vacuum step of a blank, which is the same stack with a layer of HfO₂, less this stack's.", "check_against_measurements": "This method missed its check: for six elements, differences between mean shifts were 0.32 V off, where 0.25 was allowed and predicting no change gives 0.44. That supports a large change's direction, and not its size. The other quantities are unchecked. No measured shift was compared for In. No measured shift was compared for Sn.", "limits": "There is no silicon channel, gate metal or fixed charge, and the layer was put at the interface by hand. The potentials have no explicit long-range electrostatics. PET-MAD's energies favour large dipoles more than r²SCAN's do, so it probably exaggerates differences between layers. The slab's free faces can set its gap. The melt's height is fixed by an assumed volume for each oxide, which the added thickness mostly repeats.", "note": "This is one small glass. Its step scatters from glass to glass by 0.6 to 1.2 V, depending on the layer, so only the mean of many is a prediction. A state's shares are as the DFT code divides it among the atoms, and another division would give other shares.", "zero_of_the_shifts": "The blank only adds HfO₂ to HfO₂, which should shift nothing, yet its vacuum step lies 0.26 ± 0.05 V from that of the stack with no layer, for an unknown cause. So the zero of these shifts is unsure by about that much, and those from the blank were mostly more negative than the measured ones. This layer's mean shift is negative from the blank and positive from the stack with no layer, so the calculation doesn't show which way it moves a threshold.", "threshold_shift_of_all_cells_V": {"mean": -0.106, "standard_error": 0.069, "cells": 125, "mean_from_the_stack_with_no_layer": 0.149}, "r2SCAN": {"vacuum_step_hafnia_less_silica_eV": -1.749, "slab_gap_eV": 3.116, "highest_filled_state_shares": {"O": 0.96, "Si": 0.01, "Hf": 0.02, "Sn": 0.0, "In": 0.01}, "lowest_empty_state_shares": {"O": 0.56, "Si": 0.03, "Hf": 0.05, "Sn": 0.15, "In": 0.21}, "threshold_shift_V": 0.047, "largest_force_left_eV_per_angstrom": 0.101, "dopants": {"In": {"effective_coordination_number": 4.36, "oxygen_bond_angstrom": 2.094, "share_of_its_oxygens_on_Si": 0.25, "share_of_its_oxygens_on_Hf": 0.75}, "Sn": {"effective_coordination_number": 5.17, "oxygen_bond_angstrom": 2.055, "share_of_its_oxygens_on_Si": 0.22, "share_of_its_oxygens_on_Hf": 0.72}}, "Si_O_Si_bridges": 43, "oxygens_on_one_Si": 10, "O_O_bonds": 0}, "structure_from_the_learned_potentials": {"cell_angstrom": [10.5, 10.5, 29.0], "elements": "O O O O O Si Si Si Si O Si Si O O O O O O O O Si Si O O Si Si O O O O Si O O Si Si O O Si O O Si Si Si Si O Si O O O O O O Si Si O O O Si O O O O O Si O O O O O Si O O Hf O Hf Hf Hf Hf O O O O O O O O O O O Hf O O O O O O O O O O O O O O Hf Hf Hf O O O O O Hf Hf Hf O O O O O Hf Hf Hf Hf Hf Hf O Hf O Hf Hf O O O O O Hf Hf O O Hf O O O Sn O O O O Sn O O In O In O O O In O In Sn Sn O O O", "tags": "0110100111100100111001010110001111000011111110111000011100000000001110012211112111212112212221211212122112122121212112121221222211221111212221121111111111111111111111", "positions_angstrom": [[1.5, 6.109, 8.486], [9.993, 2.229, 11.782], [1.7, 5.148, 17.994], [9.453, 1.032, 5.159], [2.104, 7.688, 12.012], [4.208, 8.184, 6.164], [9.647, 2.476, 5.954], [8.843, 5.926, 10.897], [8.237, 7.719, 13.227], [3.467, 9.389, 10.336], [7.434, 3.979, 9.38], [3.072, 6.487, 8.353], [7.533, 4.379, 7.856], [9.877, 4.972, 11.735], [8.498, 3.562, 5.541], [2.8, 2.696, 7.478], [2.403, 1.637, 9.85], [4.387, 2.796, 11.285], [4.877, 7.292, 14.116], [9.347, 2.106, 7.517], [7.524, 4.675, 6.269], [0.271, 3.648, 12.083], [7.769, 8.031, 7.598], [5.497, 1.934, 13.788], [6.704, 9.218, 7.628], [0.315, 7.118, 8.803], [8.49, 7.252, 11.707], [3.265, 4.152, 5.394], [8.193, 6.123, 5.885], [9.105, 8.671, 5.358], [2.788, 2.384, 11.273], [10.244, 7.149, 16.574], [9.04, 0.672, 9.721], [5.808, 2.084, 10.878], [9.963, 10.041, 5.671], [0.976, 9.902, 5.151], [5.645, 8.907, 6.443], [2.952, 1.328, 8.343], [5.496, 0.47, 10.902], [2.51, 1.508, 12.583], [5.978, 6.235, 14.639], [2.513, 8.065, 10.527], [8.783, 1.934, 10.748], [5.361, 3.139, 14.856], [9.647, 6.409, 9.616], [2.338, 2.895, 5.922], [3.717, 2.986, 15.223], [3.441, 6.86, 9.883], [7.447, 5.232, 10.417], [3.351, 7.867, 7.518], [0.69, 3.065, 5.79], [9.98, 10.101, 7.293], [4.397, 5.188, 6.032], [4.781, 10.1, 9.719], [5.854, 9.113, 9.028], [9.754, 7.829, 13.885], [5.934, 4.643, 5.829], [2.359, 10.478, 5.766], [3.961, 5.355, 7.601], [3.424, 9.337, 5.344], [2.252, 0.192, 7.399], [2.692, 1.472, 5.172], [4.458, 0.77, 8.607], [8.807, 7.499, 6.491], [10.143, 7.243, 7.354], [4.354, 6.725, 5.418], [1.113, 8.289, 9.629], [8.798, 3.221, 9.78], [6.18, 2.968, 9.552], [9.003, 0.622, 8.074], [7.481, 0.161, 7.645], [7.586, 9.163, 13.28], [3.928, 5.021, 23.42], [5.078, 3.27, 23.845], [7.687, 8.566, 19.746], [2.939, 5.006, 19.665], [5.513, 6.786, 18.042], [0.246, 0.01, 18.586], [10.328, 3.28, 23.849], [1.192, 8.643, 18.324], [9.792, 1.859, 19.161], [4.147, 3.366, 19.854], [2.636, 3.278, 23.795], [9.384, 2.679, 16.718], [5.399, 5.022, 22.031], [1.646, 1.472, 18.167], [1.167, 0.853, 14.97], [5.398, 8.523, 22.028], [10.325, 10.279, 23.844], [5.1, 10.218, 17.5], [7.883, 10.277, 23.794], [7.925, 8.527, 21.837], [5.399, 1.525, 22.026], [1.583, 3.335, 20.036], [2.634, 10.275, 23.791], [4.456, 1.649, 18.077], [6.61, 5.003, 18.281], [2.678, 1.53, 21.836], [1.182, 3.441, 16.243], [2.676, 8.529, 21.832], [6.675, 10.313, 20.289], [5.075, 10.274, 23.841], [5.073, 6.772, 23.843], [3.928, 6.84, 19.43], [3.624, 8.451, 15.147], [1.264, 10.28, 22.318], [3.032, 1.531, 19.623], [7.927, 5.026, 21.839], [10.324, 6.776, 23.845], [7.405, 6.514, 13.921], [7.882, 6.78, 23.794], [6.596, 6.836, 20.174], [6.517, 3.274, 22.319], [7.992, 1.317, 19.81], [1.267, 3.28, 22.32], [3.914, 10.055, 19.281], [1.551, 10.342, 20.238], [7.928, 1.529, 21.838], [9.152, 10.001, 19.674], [7.885, 3.277, 23.796], [2.744, 4.614, 16.177], [3.926, 8.523, 23.417], [9.176, 8.526, 23.422], [0.202, 6.676, 18.36], [6.513, 6.773, 22.32], [9.18, 5.026, 23.423], [2.632, 6.778, 23.787], [3.931, 1.523, 23.42], [9.56, 10.373, 16.859], [0.387, 3.263, 18.168], [6.515, 10.275, 22.319], [0.148, 8.529, 22.032], [6.984, 1.252, 18.075], [6.966, 3.127, 20.071], [4.177, 8.195, 17.084], [1.73, 3.658, 11.349], [9.18, 1.529, 23.423], [2.695, 8.5, 19.698], [0.15, 1.532, 22.032], [2.677, 5.024, 21.834], [1.262, 6.778, 22.316], [2.479, 6.126, 14.989], [6.124, 6.458, 16.208], [0.148, 5.028, 22.03], [3.08, 1.027, 14.422], [1.703, 8.66, 14.78], [6.442, 10.454, 15.86], [7.337, 1.955, 11.562], [6.276, 2.889, 16.195], [10.408, 2.361, 14.964], [9.076, 7.183, 19.363], [6.439, 8.632, 18.168], [10.344, 8.964, 15.611], [9.774, 4.791, 18.766], [8.026, 5.193, 19.736], [5.522, 4.668, 14.337], [1.486, 6.711, 20.172], [8.672, 1.438, 14.469], [6.185, 10.476, 13.735], [4.161, 4.781, 17.642], [1.157, 6.968, 13.616], [5.622, 3.272, 18.289], [7.902, 1.303, 16.295], [0.452, 3.77, 13.686], [3.655, 10.429, 16.096], [4.162, 9.915, 13.727]]}, "structure_after_r2SCAN": {"cell_angstrom": [10.5, 10.5, 29.0], "elements": "O O O O O Si Si Si Si O Si Si O O O O O O O O Si Si O O Si Si O O O O Si O O Si Si O O Si O O Si Si Si Si O Si O O O O O O Si Si O O O Si O O O O O Si O O O O O Si O O Hf O Hf Hf Hf Hf O O O O O O O O O O O Hf O O O O O O O O O O O O O O Hf Hf Hf O O O O O Hf Hf Hf O O O O O Hf Hf Hf Hf Hf Hf O Hf O Hf Hf O O O O O Hf Hf O O Hf O O O Sn O O O O Sn O O In O In O O O In O In Sn Sn O O O", "tags": "0110100111100100111001010110001111000011111110111000011100000000001110012211112111212112212221211212122112122121212112121221222211221111212221121111111111111111111111", "positions_angstrom": [[1.5, 6.109, 8.486], [10.013, 2.164, 11.778], [1.639, 5.207, 18.089], [9.453, 1.032, 5.159], [2.131, 7.771, 12.003], [4.208, 8.184, 6.164], [9.647, 2.476, 5.954], [8.911, 5.914, 10.958], [8.372, 7.822, 13.316], [3.482, 9.404, 10.317], [7.464, 4.004, 9.393], [3.072, 6.487, 8.353], [7.533, 4.379, 7.856], [9.915, 4.901, 11.761], [8.498, 3.562, 5.541], [2.8, 2.696, 7.478], [2.429, 1.641, 9.871], [4.417, 2.774, 11.33], [4.944, 7.288, 14.268], [9.347, 2.106, 7.517], [7.524, 4.675, 6.269], [0.281, 3.572, 12.136], [7.769, 8.031, 7.598], [5.632, 2.067, 13.949], [6.704, 9.218, 7.628], [0.324, 7.129, 8.805], [8.606, 7.192, 11.852], [3.265, 4.152, 5.394], [8.193, 6.123, 5.885], [9.105, 8.671, 5.358], [2.82, 2.352, 11.312], [10.354, 7.346, 16.664], [9.045, 0.655, 9.717], [5.828, 2.081, 10.88], [9.963, 10.041, 5.671], [0.976, 9.902, 5.151], [5.645, 8.907, 6.443], [2.952, 1.328, 8.343], [5.521, 0.478, 10.874], [2.579, 1.476, 12.643], [6.124, 6.328, 14.811], [2.525, 8.091, 10.503], [8.796, 1.907, 10.749], [5.462, 3.238, 15.042], [9.693, 6.436, 9.678], [2.338, 2.895, 5.922], [3.793, 3.086, 15.307], [3.438, 6.863, 9.883], [7.51, 5.253, 10.435], [3.351, 7.867, 7.518], [0.69, 3.065, 5.79], [9.98, 10.101, 7.293], [4.397, 5.188, 6.032], [4.798, 10.102, 9.709], [5.863, 9.105, 9.026], [9.897, 8.008, 13.948], [5.934, 4.643, 5.829], [2.359, 10.478, 5.766], [3.961, 5.355, 7.601], [3.424, 9.337, 5.344], [2.252, 0.192, 7.399], [2.692, 1.472, 5.172], [4.458, 0.77, 8.607], [8.807, 7.499, 6.491], [10.143, 7.243, 7.354], [4.354, 6.725, 5.418], [1.133, 8.311, 9.6], [8.804, 3.202, 9.793], [6.205, 3.0, 9.589], [9.003, 0.622, 8.074], [7.481, 0.161, 7.645], [7.673, 9.241, 13.21], [3.883, 5.111, 23.586], [5.033, 3.36, 24.01], [7.682, 8.656, 19.92], [2.838, 5.116, 19.807], [5.498, 6.93, 18.164], [0.22, 0.079, 18.777], [10.283, 3.37, 24.014], [1.185, 8.729, 18.514], [9.726, 1.941, 19.271], [4.068, 3.5, 20.0], [2.591, 3.368, 23.961], [9.371, 2.714, 16.789], [5.354, 5.112, 22.196], [1.629, 1.548, 18.354], [1.249, 0.817, 15.023], [5.353, 8.613, 22.194], [10.28, 10.369, 24.009], [5.161, 10.337, 17.655], [7.838, 10.367, 23.96], [7.88, 8.617, 22.002], [5.354, 1.615, 22.192], [1.503, 3.443, 20.192], [2.589, 10.365, 23.957], [4.507, 1.736, 18.325], [6.544, 5.142, 18.473], [2.633, 1.62, 22.002], [1.201, 3.371, 16.374], [2.631, 8.619, 21.997], [6.63, 10.392, 20.464], [5.03, 10.364, 24.007], [5.028, 6.862, 24.009], [3.87, 6.934, 19.527], [3.869, 8.662, 15.193], [1.219, 10.37, 22.484], [3.005, 1.608, 19.792], [7.882, 5.116, 22.005], [10.279, 6.866, 24.01], [7.549, 6.687, 14.132], [7.837, 6.87, 23.96], [6.585, 6.939, 20.357], [6.472, 3.364, 22.485], [7.936, 1.392, 19.962], [1.222, 3.37, 22.486], [3.872, 10.128, 19.394], [1.538, 10.436, 20.415], [7.883, 1.619, 22.004], [9.14, 10.093, 19.88], [7.84, 3.367, 23.961], [2.695, 4.623, 16.261], [3.881, 8.613, 23.583], [9.132, 8.617, 23.588], [0.186, 6.779, 18.438], [6.468, 6.864, 22.485], [9.135, 5.116, 23.589], [2.587, 6.869, 23.953], [3.886, 1.613, 23.585], [9.666, 10.435, 16.994], [0.336, 3.328, 18.294], [6.47, 10.365, 22.484], [0.103, 8.619, 22.198], [7.025, 1.1, 18.215], [6.908, 3.195, 20.17], [4.259, 8.346, 17.157], [1.757, 3.609, 11.442], [9.135, 1.619, 23.589], [2.671, 8.592, 19.874], [0.105, 1.622, 22.198], [2.632, 5.114, 22.0], [1.217, 6.868, 22.481], [2.343, 5.918, 14.93], [6.223, 6.578, 16.381], [0.103, 5.118, 22.196], [3.219, 1.134, 14.483], [1.948, 8.652, 14.868], [6.51, 10.452, 15.96], [7.354, 1.926, 11.585], [6.279, 2.92, 16.435], [10.44, 2.3, 15.083], [9.05, 7.28, 19.436], [6.447, 8.73, 18.347], [10.593, 9.148, 15.657], [9.715, 4.873, 18.844], [8.006, 5.295, 19.885], [5.745, 4.743, 14.536], [1.434, 6.785, 20.32], [8.683, 1.352, 14.606], [6.473, 10.683, 13.826], [4.121, 4.87, 17.728], [1.27, 7.062, 13.64], [5.535, 3.445, 18.444], [7.962, 1.27, 16.47], [0.406, 3.646, 13.746], [3.773, 10.623, 16.189], [4.403, 10.085, 13.81]]}, "run_times": ["melt and quench of 2 cells with the learned potential PET-MAD, 64 runs (166 atoms): 2,500 to 6,075 s each on 4 vCPUs (AMD EPYC, Intel Xeon).", "r²SCAN relaxation, 127 runs (166 atoms): 131 to 1,155 s each on 16 vCPUs (AMD EPYC, Intel Xeon).", "HSE06 single point, 4 runs (166 atoms): 437 to 1,219 s each on 16 vCPUs (AMD EPYC, Intel Xeon)."]}